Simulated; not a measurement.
{"formula": "Ba2RhInN", "space_group": "P4/mmm", "property": "plasma frequency and Fermi velocity", "method": {"name": "r²SCAN+rVV10", "program": "The DFT code and BoltzTraP2 26.3.1", "known_error": "In our tests on 28 metals, its plasma frequencies missed the measured ones by 13% in the median and were mostly too high, most of all in the magnets Fe and FeSn, at 1.7 and 2.6 times the measured."}, "notes": ["BoltzTraP2 interpolated the bands from 2389 irreducible k-points. The sums over the Fermi surface are at 300 K, without spin–orbit coupling, averaged over magnetic domains. The plasma frequency is Drude's, unscreened. All electrons are taken to have one mean free path λ, which isn't calculated. Correlations that make electrons heavier are left out.", "These are the figures of the magnetic order that is given, and can change much with that order."], "caution": "The crystal's structure or ground state is in some doubt; see the notes after the results.", "structure": {"cell": {"a": 5.918, "c": 3.77}, "sites": [["Ba", "2e", 0, 0.5, 0.5], ["Rh", "1a", 0, 0, 0], ["In", "1c", 0.5, 0.5, 0], ["N", "1b", 0, 0, 0.5]], "relaxed_in": "r²SCAN+rVV10", "starting_structure": "a calculated one from the Alexandria database"}, "values": {"plasma_frequency_eV": 3.33, "rms_fermi_velocity_1e5_m_per_s": 4.35, "resistivity_times_mean_free_path_1e-16_ohm_m2": 21.1, "lowest_plasma_frequency_eV": 3.05, "highest_plasma_frequency_eV": 3.82, "resistivity_times_mean_free_path_along_best_axis_1e-16_ohm_m2": 15.9, "resistivity_times_mean_free_path_along_worst_axis_1e-16_ohm_m2": 25.2}, "ground_state": {"method": "r²SCAN+rVV10", "program": "dft", "energy_above_hull_meV_per_atom": 106, "magnetic_order": "antiferromagnetic"}, "notes_on_the_results": {"notes": ["The plasma frequency is 3.05 eV in the ab plane and 3.82 along c, with a root mean square of 3.33. On their own k-mesh, these sums have 0.59 states per eV and atom at the Fermi level.", "The resistivity times λ is 25.2 × 10⁻¹⁶ Ω m² in the ab plane and 15.9 along c, with a harmonic mean of 21.1.", "The remaining notes are on the crystal's structure and ground state.", "Only some starts reach its moments, and DFT often gives such a metal moments that the real one lacks, so this one's may not be real."]}, "run_times": {"this_property": ["r²SCAN+rVV10 single point with band energies, 12 runs (10 atoms, 360 k-points, spin-polarised): from 29 s (bands at 58 k-points) to 76 s (bands at 796 k-points) on 16 vCPUs (AMD EPYC), summing to 11 min.", "BoltzTraP2, band interpolation and Boltzmann transport, 5 runs (10 atoms, 12 bands): from 5 s (58 irreducible k-points) to 42 s (2,389 irreducible k-points) on 4 vCPUs (AMD EPYC), summing to 70 s.", "Together these used 3.0 vCPU-hours."]}}